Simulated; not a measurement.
{"title": "A matched pair for the selective deposition of Mo: Mo(CO)₆, with NMe₃ as the inhibitor, on Mo(110) and on SiO₂", "precursor": "Mo(CO)₆ [hexacarbonylmolybdenum]", "inhibitor": "NMe₃ [trimethylamine]", "co-reactant": "H₂ [hydrogen]", "series": ["Selective deposition: Mo(CO)₆ [hexacarbonylmolybdenum], after each inhibitor, on two surfaces. The first is bare Mo(110), and the second is amorphous SiO₂ with 4.1 OH per nm²"], "method": "Plane-wave PAW DFT, on periodic slabs. Learned potentials quenched any glass and proposed the poses and paths, and r²SCAN+rVV10 refined the lowest, so it gives the structures, bond lengths and charges. The other functionals' energies are single points on those structures, with hybrids only where the slab has a gap. A lower pose or path may exist, and only a few sorts of first reaction were searched. On a layer those were up to three sorts at what is left of the surface, and one attack on the inhibitor.", "known_errors": "Such calculations failed our test of whether they predict a measured selectivity. A kinetic rule, which we fixed beforehand, turned their energies into a call of growth on one surface, on the other, or with no selectivity. It was right for 22 of 50 published cases (44%), where always saying “no selectivity” is right for 25. Of the 25 selective cases it got 6 and had 3 backwards, and it called 9 of the other 25 selective. Where all the functionals agreed it was right for 19 of 38. On 24 further cases it got 11, as does that same guess. This tests the slabs, the energies and that rule together, and says nothing of any one energy's accuracy. The simpler comparisons of rates that are given here weren't tested themselves, and neither they nor the methods' agreement should be read as a forecast of whether or where a film grows. Each surface is one small, ideal patch, which is taken to stay as it is. A rate is that of the most reactive site that was found, however scarce, so a face with few such sites can seem as reactive as one with many. Steps, grain boundaries, dirt, later reactions, the precursor's decomposition in the gas and the growth of nuclei are left out, so a ratio of first steps' rates isn't a film's selectivity. This method's transition states missed our check against measurements: r²SCAN+rVV10 put 18 of 19, mostly of small molecules on silicon and metals, lower against the gas than experiments do, and was off by 0.38 eV on average (76% of their mean size, or 3.7 decades in a rate at 250 °C), and rev-vdW-DF2 by 0.30 eV (59%). A second check judged r²SCAN+rVV10's mean errors by pass marks that we fixed beforehand. Its measurements are mostly of small molecules, and its desorptions mostly of weakly bound ones, near 200 K. The 55 free-energy barriers to desorption from metals were 22% off, mostly too high, which passes, but is no better than guessing one value for all (rev-vdW-DF2 was 30% off, mostly too low, and misses). Without Au and Ag r²SCAN+rVV10's error is 32%, which would miss. The 31 on bare oxides and graphite were 18% off, which passes (rev-vdW-DF2 was 29% off, and misses). The 20 prefactors of desorption were 1.5 decades off, mostly too high, which only just passes, but is no better than guessing one value for all. The 16 free-energy barriers to a first reaction on metals were 26% off, mostly too low, which misses (rev-vdW-DF2 was 26% off, mostly too low, and misses). The 14 free-energy barriers to a layer's decomposition on metals were 51% off, mostly too high, which misses, and is no better than guessing one value for all (rev-vdW-DF2 was 50% off, and misses). The worst was four times too high, in a perfect layer that left its fragments no free site, and 3 more layers gave no value. The 10 chances that a precursor reacts at a collision were 4.2 decades off, too high in 8, which misses, and is no better than guessing one value for all (rev-vdW-DF2 was 4.0 decades off, too high in 8, and misses). About half of those references are our estimates from the dose that saturates a face, whereas the calculation is for its best site. The 12 chances that H₂ or CH₄ reacts at a collision with a metal were 1.6 decades off, too high in 12, which passes (rev-vdW-DF2 was 1.0 decades off, too high in 10, and passes). The 43 full layers' densities were 27% off, which misses. On metals the outcome was right for 42 of 43 molecules that react on heating, and 18 of 27 that leave whole, which misses. Another 5 of its slowest cases hadn't ended. No rate was checked for a precursor of Mo, Ru or Hf, on a native oxide, or for any precursor on a layer. The SiO₂ slab isn't in its lowest form. The values here count from the slab as it was prepared, unless they say otherwise.", "definitions": "Energies are electronic ones, in eV, with no zero-point term. A binding energy, a top and a reaction energy count from the surface and the molecule apart, and are negative where they lie lower. A reaction's top is its highest saddle, or what stands in for one, and its products may lie higher still. Its barrier is that top above the whole molecule's bound state, as it's given. No barrier was searched between that state and the gas or a path's start, so the desorption barrier is taken as the binding's size. A reaction's values are those of the site where its path was followed, and its product may lie lower at another. A table of the fastest reaction's rates takes each method's own fastest at each temperature. But on a layer each reaction's way in from the gas was followed too, and gives the top where it's the harder step. A layer's loss counts from the intact layer, with any co-reactant apart. It's that of one of the better-held molecules, so a weaker one may go sooner, and the last ones later. A method that has no value for it is given r²SCAN+rVV10's in the fates. Those and the uptakes are a freshly dosed layer's, before any co-reactant. A star marks what is bound to the surface, and ·H a molecule or ligand that has taken up a hydrogen.", "rates": {"about": "Rates are by transition-state theory, from each named method's energies on r²SCAN+rVV10's structures, with a value for each temperature. The spread is the range of the methods' logarithms. rev-vdW-DF2 and optB88-vdW are close kin, so their agreement shows little. Gases are ideal, with their translation, rigid rotation, symmetry number and spin. Calculated vibrations are r²SCAN+rVV10's harmonic ones, of the whole molecule and of the surface's light atoms that it engages. A small imaginary one counts as real, and any under 50 cm⁻¹ is raised to that. Estimated vibrations come from a rule of ours, which turns a gas's rigid motions into soft vibrations and is fitted to calculated ones, so their prefactors are only typical ones. On 919 calculated states, most of them outside that fit, it misses the free energy's thermal part by 12% on average (about 13-fold in a rate at 280 °C), and by far more with bulky ligands, so it's shifted to match a like calculated state where there is one. For a bulky precursor that is bonded or reacting on an insulator's layer, that shift instead comes from fits of ours to how tightly its structure is held, made on about 4,000 calculated states. With each face left out in turn, they miss those states' thermal part by 5% on average (about threefold in a rate at 250 °C). They're less sure in the most crowded states, and at a top that is no saddle. On a conductor's layer the same fits are used, and are less sure, since they were made on insulators. They're corrected there by half of their mean miss on the clean face, for that precursor or else for others. Every site is taken to cover 0.2 nm², to match the calculated one, to ignore its neighbours and to trap each molecule that strikes it while it's empty. Desorption follows from that by detailed balance. “At once” marks a constant over kT/h, about 10¹³ s⁻¹, where this theory fails and no spread is given. A reaction's rate is how fast an unreacted site is converted for good, if that were its only reaction. A product can fall back until its by-product leaves, or until a further step uses it up, which is assumed to take a second. Only the time that a site spends unreacted is counted, unless a reaction's note says otherwise, so a rate can exceed that step's. A layer's group that leaves as a molecule counts as lost only once it's in the gas. An H atom that splits off an arriving molecule on a metal is assumed not to return. The rate includes the wait for a molecule, so it can't exceed the collisions, and methods that all reach that limit may still differ on the barrier. Tunnelling, other conformers and a weakly bound molecule's free gliding are left out, so the spread isn't the whole error. These are single steps on an ideal face, and not rates of growth.", "celsius": [150, 250, 350], "pressures_Pa": {"precursor": 10, "inhibitor": 100, "co-reactant": 100}}, "surfaces": {"Mo(110)": {"is": "bare Mo(110)", "work_function_eV": {"r²SCAN+rVV10": 4.74}}, "SiO₂": {"is": "amorphous SiO₂ with 4.1 OH per nm²", "note": "This is one patch of 1.5 nm² of one glass, whose sites differ from each other and from other patches'. It has strained small rings, and hollows about 5 Å deep.", "slab's_band_edges_from_the_vacuum_eV": {"r²SCAN+rVV10": {"highest_filled": -8.15, "lowest_empty": -1.93}, "HSE06-D3(BJ)": {"highest_filled": -9.09, "lowest_empty": -1.75}}}}, "precursor_on_the_clean_surfaces": {"Mo(110)": {"cell": "1.12 nm², 64 atoms before the gas, 3×3 k-points and 540 eV", "doubts": ["Some of these results are doubtful; see the notes after them."], "whole_molecule": {"held_by": "9 bonds between its C and the face's Mo, 4 bonds between its Mo and the face's Mo and 5 bonds between its O and the face's Mo", "shortest_distances_Å": {"its C to the face's Mo": 2.02, "its Mo to the face's Mo": 2.69, "its O to the face's Mo": 2.12}, "its_most_stretched_bond": "Mo–C, by 22%", "bader_charge_of_the_bound_molecule_e": -3.18, "binding_energy_eV": {"r²SCAN+rVV10": -5.35, "rev-vdW-DF2": -4.77, "optB88-vdW": -4.51, "spread": "0.84 eV (16%)"}, "vibrations": "calculated", "desorption": {"log10_prefactor_per_second_at_250_C": 20.0, "log10_rate_constant_per_second": {"r²SCAN+rVV10": [-44.3, -32.0, -23.7], "rev-vdW-DF2": [-37.4, -26.4, -19.0], "optB88-vdW": [-34.3, -23.9, -16.9], "spread": [10.0, 8.1, 6.8]}}}, "fastest_reaction_by_r²SCAN+rVV10_at_250_C": {"equation": "Mo(CO)₆ → Mo(CO)₅* + CO*", "doubts": ["Some of these results are doubtful; see the notes after them."], "sort": "scission of its Mo–CO bond", "lengths_at_its_top_Å": {"Mo–C, parting": 2.7}, "bader_charge_of_the_gas's_atoms_at_its_end_e": -3.06, "reaction_energy_eV": {"r²SCAN+rVV10": -5.92, "rev-vdW-DF2": -5.3, "optB88-vdW": -5.03, "spread": "0.89 eV (15%)"}, "vibrations": "calculated", "log10_prefactor_per_second_at_250_C": 12.5, "notes_on_the_results": {"doubts": ["One of its bonds parts where no saddle was located, so its saddle is that of another stage.", "Its reaction energy is that of a lower form of the product, to which no way was calculated."]}}, "notes_on_the_results": {"doubts": ["The bound molecule has a bond far longer than in the gas (Mo–C, by 22%), so it's only loosely called whole."]}}, "SiO₂": {"cell": "1.45 nm², 101 atoms before the gas, 1×1 k-points and 540 eV", "whole_molecule": {"held_by": "2 hydrogen bonds between its O and the face's H", "shortest_distances_Å": {"its O to the face's H": 1.9}, "bader_charge_of_the_bound_molecule_e": 0.0, "binding_energy_eV": {"r²SCAN+rVV10": -0.76, "rev-vdW-DF2": -0.64, "optB88-vdW": -0.95, "HSE06-D3(BJ)": -0.89, "ωB97M-V": -0.78, "spread": "0.31 eV (41%)"}, "vibrations": "calculated", "desorption": {"log10_prefactor_per_second_at_250_C": 17.6, "log10_rate_constant_per_second": {"r²SCAN+rVV10": [9.9, 11.4, 12.3], "rev-vdW-DF2": [11.3, 12.5, "at once"], "optB88-vdW": [7.5, 9.5, 10.8], "HSE06-D3(BJ)": [8.3, 10.1, 11.3], "ωB97M-V": [9.6, 11.1, 12.2], "spread": [3.8, 3.0, null]}}}, "fastest_reaction_by_r²SCAN+rVV10_at_250_C": {"equation": "Mo(CO)₆ → Mo(CO)₅* + CO", "sort": "loss of its CO to the gas", "lengths_at_its_top_Å": {"Mo–C, parting": 3.02, "Mo–O, forming": 2.88}, "reaction_energy_with_the_by_product_in_the_gas_eV": {"r²SCAN+rVV10": 0.25, "rev-vdW-DF2": 0.41, "optB88-vdW": 0.06, "HSE06-D3(BJ)": 0.16, "ωB97M-V": 0.05, "spread": "0.36 eV (144%)"}, "desorption_barrier_of_the_by_product_eV": {"r²SCAN+rVV10": 0.11, "rev-vdW-DF2": 0.09, "optB88-vdW": 0.14, "HSE06-D3(BJ)": 0.12, "ωB97M-V": 0.11, "spread": "0.05 eV (45%)"}, "vibrations": "calculated", "log10_prefactor_per_second_at_250_C": 13.3}}}, "inhibitor_on_the_clean_surfaces": {"Mo(110)": {"cell": "1.12 nm², 64 atoms before the gas, 3×3 k-points and 510 eV", "whole_molecule": {"held_by": "1 bond between its N and the face's Mo", "shortest_distances_Å": {"its N to the face's Mo": 2.4}, "bader_charge_of_the_bound_molecule_e": -0.03, "binding_energy_eV": {"r²SCAN+rVV10": -1.35, "rev-vdW-DF2": -1.18, "optB88-vdW": -1.23, "spread": "0.17 eV (13%)"}, "vibrations": "calculated", "desorption": {"log10_prefactor_per_second_at_250_C": 16.7, "log10_rate_constant_per_second": {"r²SCAN+rVV10": [1.9, 4.7, 6.6], "rev-vdW-DF2": [3.9, 6.4, 8.0], "optB88-vdW": [3.2, 5.8, 7.6], "spread": [2.0, 1.7, 1.4]}}}, "fastest_reaction_by_r²SCAN+rVV10_at_250_C": {"sort": "scission of one of its C–H bonds", "lengths_at_its_top_Å": {"C–H, parting": 1.49}, "bader_charge_of_the_gas's_atoms_at_its_end_e": -0.97, "reaction_energy_eV": {"r²SCAN+rVV10": -2.16, "rev-vdW-DF2": -1.89, "optB88-vdW": -1.83, "spread": "0.33 eV (15%)"}, "vibrations": "calculated", "log10_prefactor_per_second_at_250_C": 12.5}}}, "inhibitor_layers": {"Mo(110)": {"form": "a layer of C₃H₈N from NMe₃, held by N–Mo and C–Mo bonds (NMe₃ → C₃H₈N* + ½ H₂)", "doubts": ["Some of these results are doubtful; see the notes after them."], "molecules_in_the_cell": 5, "molecules_per_nm2": 3.3, "height_Å": 4.1, "bonds_to_the_face": {"C–Mo": {"for_each_molecule": 2.8, "mean_Å": 2.38}, "N–Mo": {"for_each_molecule": 1.0, "mean_Å": 2.33}}, "share_of_the_face_hidden_from_above": 0.81, "widest_opening_from_above_Å": 2.5, "widest_opening_with_one_missing_Å": 3.2, "energy_of_adding_the_first_eV": {"r²SCAN+rVV10": -1.44, "rev-vdW-DF2": -1.29, "optB88-vdW": -1.25, "spread": "0.19 eV (13%)"}, "loss_by_H₂": {"equation": "C₃H₈N* + H₂ → NMe₃ + H*", "doubts": ["Some of these results are doubtful; see the notes after them."], "reaction_energy_with_the_by_product_in_the_gas_eV": {"r²SCAN+rVV10": 0.08, "rev-vdW-DF2": 0.05, "optB88-vdW": 0.12, "spread": "0.07 eV"}, "vibrations": "calculated", "log10_rate_per_molecule_per_second": {"r²SCAN+rVV10": [-6.9, -3.0, -0.4], "rev-vdW-DF2": [-5.6, -1.9, 0.5], "optB88-vdW": [-6.1, -2.3, 0.2], "spread": [1.3, 1.1, 0.9]}, "notes_on_the_results": {"doubts": ["Its path passes through a minimum at -1.58 eV in r²SCAN+rVV10, and its rate includes the wait there, with another state's vibrations standing in for that minimum's.", "Its saddle is very loose, or another motion's.", "The layer is crowded, in that its weakest molecule gains 0.7 eV less than a lone one in r²SCAN+rVV10. Any one molecule's loss can relieve that, so a fast loss may only thin the layer."]}}, "notes_on_the_results": {"doubts": ["The program warned of the cell with 3 molecules (density in vacuum).", "The program warned of the cell with 4 molecules (density in vacuum).", "The program warned of the cell with 5 molecules (density in vacuum).", "The program warned of the cell with 6 molecules (density in vacuum).", "The program warned of the layer with a hole (density in vacuum)."]}}, "SiO₂": {"no_layer": "No layer was built, since by r²SCAN+rVV10 the whole molecule leaves within a second even at 100 °C, and no reaction that was found would leave a lasting product within an hour at 1 kPa and up to 400 °C."}}, "precursor_on_a_full_layer": {"Mo(110)": {"cell": "1.54 nm², with 148 atoms in the slab and its layer, 2×2 k-points and a cutoff of 540 eV", "not_searched": ["No attack on the inhibitor was searched, since none of the usual sorts suits it and this precursor."], "whole_molecule": {"held_by": "no bond or hydrogen bond, going by distances", "shortest_distances_Å": {"its O to an inhibitor's H": 2.57}, "height_of_its_Mo_above_the_undisturbed_layer's_highest_heavy_atom_Å": 3.0, "bader_charge_of_the_bound_molecule_e": -0.21, "binding_energy_eV": {"r²SCAN+rVV10": -0.51, "rev-vdW-DF2": -0.44, "optB88-vdW": -0.67, "spread": "0.23 eV (45%)"}, "vibrations": "estimated", "desorption": {"log10_prefactor_per_second_at_250_C": 16.4, "log10_rate_constant_per_second": {"r²SCAN+rVV10": [11.7, 12.6, "at once"], "rev-vdW-DF2": [12.5, "at once", "at once"], "optB88-vdW": [9.7, 11.0, 11.9], "spread": [2.8, null, null]}}}, "notes_on_the_results": {"doubts": ["The whole precursor binds more strongly once it has entered between the inhibitors, which is listed as a reaction."]}}}, "precursor_on_a_layer_with_one_molecule_missing": {"Mo(110)": {"cell": "1.54 nm², with 136 atoms in the slab and its layer, 2×2 k-points and a cutoff of 540 eV", "not_searched": ["No further reaction was searched, since in the learned potential the precursor reacts freely with the face itself."], "whole_molecule": {"held_by": "bonding of its O to the face's Mo", "shortest_distances_Å": {"its O to the face's Mo": 2.22}, "height_of_its_Mo_above_the_undisturbed_layer's_highest_heavy_atom_Å": 2.1, "bader_charge_of_the_bound_molecule_e": -0.37, "binding_energy_eV": {"r²SCAN+rVV10": -0.68, "rev-vdW-DF2": -0.55, "optB88-vdW": -0.79, "spread": "0.24 eV (35%)"}, "vibrations": "estimated", "desorption": {"log10_prefactor_per_second_at_250_C": 16.9, "log10_rate_constant_per_second": {"r²SCAN+rVV10": [9.1, 10.6, 11.6], "rev-vdW-DF2": [10.6, 11.9, 12.6], "optB88-vdW": [7.8, 9.6, 10.7], "spread": [2.8, 2.3, 1.9]}}}}}, "comparison": {"about": "These are calculated steps on ideal slabs, and no forecast of whether or where a film grows, even where the methods agree. A rule that we built on such steps called 22 of 50 published cases of selective deposition rightly (44%), where always saying “no selectivity” gets 25. What follows comes from the same states as the rates above. The precursor's uptake is how often an empty site gains it for at least a second. Where the bound molecule stays that long, every collision is assumed to count, less any that a calculated saddle before that state turns back. Otherwise it's the collisions times the chance of its likeliest reaction that leaves its central atom there. It has a range where a product can fall back or carry that atom off, or where the whole molecule, if it ignored its neighbours, would fill most sites but leaves within a second, as the further step that uses that state up takes a second or no time. Where r²SCAN+rVV10 has a by-product leave within that second, its calculated exit is the further step, and gives no range. By our own criterion the inhibitor stays where a lone molecule takes the layer's form within 100 s at 100 Pa, and then can't return to the gas within a second. A form that loses an H to a metal, or an acidic one to a bare metallic nitride's N or a metal's adsorbed O (whose hop to the metal is assumed), stays instead unless it's over 0.2 eV uphill in free energy, with that H adsorbed or gone as H₂ at 0.1 Pa, and always where we lack the H's energy. The layer is then taken to be complete, unless heat removes one of its molecules, or takes one over the top of a scission on a metal (other than a β hydrogen's), within a second, which may only thin it, and the precursor then has no rate. Nor has it where a form that wouldn't last crosses such a top, or loses one of two fragments other than H, sooner than it returns to the gas. Otherwise, where no form stays the surface is taken to be clean, though a few molecules may still break there, and where only another form does, whose layer wasn't calculated, the precursor has no rate. A layer is full by our own cut-off on what a further molecule gains, and a missing molecule's site is as it was before the inhibitor came. Further bonds, cross-links and reactions of a molecule's leftover ligands are left out, and only a few sorts of loss were searched. A form that has given off a by-product is assumed not to return, though on a hydroxylated oxide it might, by taking a neighbouring OH's proton.", "the_inhibitor's_fate": {"Mo(110)": {"note": "These leave out its decomposition, which has no calculated rate.", "r²SCAN+rVV10": ["stays unless it decomposes", "stays unless it decomposes", "stays unless it decomposes"], "rev-vdW-DF2": ["stays unless it decomposes", "stays unless it decomposes", "stays unless it decomposes"], "optB88-vdW": ["stays unless it decomposes", "stays unless it decomposes", "stays unless it decomposes"]}, "SiO₂": {"r²SCAN+rVV10": ["doesn't stay", "doesn't stay", "doesn't stay"], "rev-vdW-DF2": ["doesn't stay", "doesn't stay", "doesn't stay"], "optB88-vdW": ["doesn't stay", "doesn't stay", "doesn't stay"], "HSE06-D3(BJ)": ["doesn't stay", "doesn't stay", "doesn't stay"], "ωB97M-V": ["doesn't stay", "doesn't stay", "doesn't stay"]}}, "log10_of_the_precursor's_uptake_on_Mo(110)_over_that_on_SiO₂": {"without the inhibitor": {"r²SCAN+rVV10": [9.9, 8.8, 8.1], "rev-vdW-DF2": [11.6, 10.3, 9.3], "optB88-vdW": [7.1, 6.6, 6.2], "spread": [4.5, 3.7, 3.1]}}, "at_250_C": {"the inhibitor": "By r²SCAN+rVV10, on Mo(110) the inhibitor stays unless it decomposes, and on SiO₂ it doesn't stay. On Mo(110) no rate is given for the layer's loss by heat. The film's own surface is like Mo(110), so in this model further doses of the inhibitor would fare on the film as they do there.", "without the inhibitor": "By r²SCAN+rVV10, on Mo(110) the precursor binds by 5.4 eV and stays, and is assumed to be taken up at every collision, which is an upper limit, as any barrier on its way in is left out. On Mo(110) its bound state already has a bond far longer than in the gas, and so is partly reacted. On SiO₂ the precursor is taken up by reacting (Mo(CO)₆ → Mo(CO)₅* + CO), at about 10^-5 s⁻¹. Its calculated uptake is at least tenfold faster on Mo(110) by all 3 methods."}}, "run_times": {"about": "Measured hours of all the calculations that this pair draws on, most of which other records share. A card is a GPU.", "programs": ["dft", "dft", "PET-MAD-S 1.6.0", "dft-python", "simple-dftd3 1.7"], "r²SCAN+rVV10": {"core_hours": 957.66}, "rev-vdW-DF2": {"core_hours": 145.21}, "optB88-vdW": {"core_hours": 138.45}, "HSE06-D3(BJ)": {"core_hours": 0.86, "card_hours": 0.03}, "ωB97M-V": {"core_hours": 2.4, "card_hours": 0.08}, "searches, and other runs": {"core_hours": 258.2, "card_hours": 0.15}}}